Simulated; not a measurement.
{"title": "H* + H* → H₂(g), at neighbouring atoms of two dimers in one row (Ge–H and Ge–H) on H-covered Ge(001)-2×1, strained by −3.0% in its plane", "sort": "recombinative desorption", "process": "epitaxy on Ge from the vapour, or its doping, pretreatment or contamination", "equation": "H* + H* → H₂(g)", "surface": "H-covered Ge(001)-2×1, strained by −3.0% in its plane: rows of dimers, eight to a cell. Each dangling bond bears H. The site is neighbouring atoms of two dimers in one row (Ge and Ge), which each bear H. In the equation, * marks a group on the surface.", "series": [{"series": "recombinative desorption, as the strain changes (reaction: H* + H* → H₂(g); crystal: Ge; face: (001)-2×1; cover of the other sites: H; at neighbouring atoms of two dimers in one row (Ge–H and Ge–H))", "what_changes": "the strain", "here": "strained by −3.0% in its plane"}, {"series": "recombinative desorption, as the crystal changes (reaction: H* + H* → H₂(g); face: (001)-2×1; cover of the other sites: H; site: neighbouring atoms of two dimers in one row; strain: strained by −3.0% in its plane)", "what_changes": "the crystal", "here": "Ge, at neighbouring atoms of two dimers in one row (Ge–H and Ge–H)"}, {"series": "recombinative desorption, as the site changes (reaction: H* + H* → H₂(g); crystal: Ge; face: (001)-2×1; cover of the other sites: H; strain: strained by −3.0% in its plane)", "what_changes": "the site", "here": "at neighbouring atoms of two dimers in one row (Ge–H and Ge–H)"}, {"series": "recombinative desorption, as the cover of the other sites changes (reaction: H* + H* → H₂(g); crystal: Ge; face: (001)-2×1; strain: strained by −3.0% in its plane; at neighbouring atoms of two dimers in one row (Ge–H and Ge–H))", "what_changes": "the cover of the other sites", "here": "H"}, {"series": "recombinative desorption, as the reaction changes (crystal: Ge; face: (001)-2×1; cover of the other sites: H; site: neighbouring atoms of two dimers in one row; strain: strained by −3.0% in its plane)", "what_changes": "the reaction", "here": "H* + H* → H₂(g), at neighbouring atoms of two dimers in one row (Ge–H and Ge–H)"}], "method": {"slab": "The slab has 7 atomic layers, and was built, before its strain, at the bulk's r²SCAN+rVV10 lattice constants. Its lowest two layers are held, as is the underside's ending of H. The top's reconstruction and cover were chosen, and weren't tested against others. For this record DFT relaxed all but the 64 held atoms of the slab's 160 (Ge₁₁₂H₄₈), in a periodic cell of 15.52 by 15.52 Å at 90° (2.41 nm²) that is 25 Å high.", "dft": "Plane-wave PAW DFT in our DFT code, with a cutoff of 510 eV (around which the plane waves fade out), the single k-point (0.25, 0.25), Gaussian smearing of 0.02 eV and a dipole correction. Each gas is one molecule in a box, at the same cutoff. Structures were converged on r²SCAN+rVV10's own forces, to 0.03 eV/Å unless a doubt says otherwise, by our optimiser, in which a learned potential only chooses the next point. Each energy is then a single point with a search for lower electronic states, magnetic ones included. The values in HSE06-D3(BJ), rev-vdW-DF2 and RPBE are such single points on r²SCAN+rVV10's structures, and not those methods' own minima or saddles. RPBE has no dispersion term, so can put a state that dispersion binds, as it does a large adsorbed molecule, far too high.", "search": "Paths were searched with the potential PET-MAD (PET-MAD-S 1.6, learned from r²SCAN without spin), with D3(BJ) added. From 1 choice of reacting atoms it relaxed 95 poses with the bonds half made, tried to climb from 1 of them to saddles, and drove the bonds from 10 other starts, and found 11 paths, repeats included. One of the lowest paths was then tried in DFT. Each saddle has a negative curvature in DFT, and was followed down on both sides. A lower path, or another reaction altogether, may exist.", "clusters": "A value “on a cluster” is the slab's in HSE06-D3(BJ), plus the named method's less HSE06-D3(BJ)'s on H16Ge9, which is cut from each structure around the reacting atoms, with H on its 12 cut bonds. A gas is its own cluster. Those runs are our DFT code's, all-electron and scalar-relativistic, with the functionals in x2c-TZVPPall with added diffuse functions, and with no counterpoise correction. Whatever the cluster leaves out, such as most of a molecule's binding by dispersion, stays the hybrid's. As a test of the cut, the change from r²SCAN+rVV10 to HSE06-D3(BJ) in the reaction energy differs by 0.02 eV between cluster and slab, or 1% of that value.", "zero_point_terms": "They are harmonic, from the vibrations of 11 atoms at and around the reacting bonds, with all the others held. Each is for r²SCAN+rVV10's own states, and needn't suit a method whose value is between others."}, "known_errors": ["This sort of step missed our check against measurements. Against 6 measured barriers to the desorption of H₂ from Si, Ge and diamond, and of HCl and HBr from Ge, with zero-point terms added and the lowest of our mechanisms for each, r²SCAN+rVV10 was off by 0.33 eV on average (15% of their mean size), and too high in 4. On the same structures the error was 0.34 eV (15%) in HSE06-D3(BJ), 0.43 eV (19%) in rev-vdW-DF2, 0.49 eV (21%) in RPBE. Of 8 differences over 0.3 eV between those cases, r²SCAN+rVV10 had the right sign in 8, and was off by 0.63 eV (39%) on average. Most of the references rest on desorption peaks with an assumed prefactor, and are uncertain by about 15%. The largest misses, on diamond, are each for one mechanism. ", "In 94 random steps of this kind, a second search with two to four times the tries found a path more than 0.1 eV lower, or one with no barrier, in 6, where barriers averaged 1.0 eV. Six slower ones hadn't ended, and neither search can find a mechanism that wasn't among its routes.", "On our structures, mostly of non-metals, VASP's single points repeated 133 of r²SCAN+rVV10's barriers to 0.008 eV on average (1% of their mean size), and 159 reaction energies to 0.012 eV (1%). A finer k-mesh moved such values by under 0.01 eV on average (under 1%), and by 0.17 eV at most.", "Energies are electronic ones, extrapolated to no smearing, with no zero-point, thermal or entropy terms and no spin–orbit coupling. They hold for this slab and coverage, and the slab's size wasn't varied for this case."], "reacting_bonds": {"site_and_mechanism": "the two groups join and leave", "bonds_to_form": ["H159–H160"], "bonds_to_break": ["Ge11–H159", "Ge15–H160"]}, "outcome": "One saddle was found on the path.", "values": [{"quantity": "barrier", "definition": "The energy of the saddle less that of the surface before the step.", "eV": {"r²SCAN+rVV10": 1.66, "HSE06-D3(BJ)": 1.7, "rev-vdW-DF2": 1.26, "RPBE": 1.31, "ωB97M-V on a cluster": null}, "agreement": "The slab's 3 methods with dispersion span 0.44 eV, or 27% of r²SCAN+rVV10's value.", "zero_point_term_to_add_eV": {"r²SCAN+rVV10": -0.07}}, {"quantity": "reverse barrier", "definition": "The energy of the saddle less that of the path's end.", "eV": {"r²SCAN+rVV10": 0.01, "HSE06-D3(BJ)": 0.02, "rev-vdW-DF2": -0.04, "RPBE": -0.01, "ωB97M-V on a cluster": null}, "agreement": "The slab's 3 methods with dispersion lie on both sides of zero, and span 0.06 eV.", "zero_point_term_to_add_eV": {"r²SCAN+rVV10": 0.01}}, {"quantity": "largest rise", "definition": "Each method's own largest rise from one state to a later one, between the reactants and the products, among the states that it calculated. In r²SCAN+rVV10 it's from the surface before the step to the saddle.", "eV": {"r²SCAN+rVV10": 1.66, "HSE06-D3(BJ)": 1.7, "rev-vdW-DF2": 1.3, "RPBE": 1.32, "ωB97M-V on a cluster": null}, "agreement": "The slab's 3 methods with dispersion span 0.40 eV, or 24% of r²SCAN+rVV10's value.", "zero_point_term_to_add_eV": {"r²SCAN+rVV10": -0.07}}, {"quantity": "reaction energy", "definition": "The energy of the products apart less that of the surface before the step. It's negative where the step releases energy. The surface after is the lowest of 3 relaxed forms.", "eV": {"r²SCAN+rVV10": 1.65, "HSE06-D3(BJ)": 1.67, "rev-vdW-DF2": 1.16, "RPBE": 1.06, "ωB97M-V on a cluster": 1.79}, "agreement": "The slab's 3 methods with dispersion agree on the sign, and span 0.51 eV, or 31% of r²SCAN+rVV10's value. RPBE, without dispersion, has the same sign as r²SCAN+rVV10.", "zero_point_term_to_add_eV": {"r²SCAN+rVV10": -0.14}}, {"quantity": "reaction energy before anything leaves", "definition": "The energy of the path's end less that of the surface before the step.", "eV": {"r²SCAN+rVV10": 1.64, "HSE06-D3(BJ)": 1.68, "rev-vdW-DF2": 1.3, "RPBE": 1.32, "ωB97M-V on a cluster": null}, "agreement": "The slab's 3 methods with dispersion agree on the sign, and span 0.38 eV, or 23% of r²SCAN+rVV10's value. RPBE, without dispersion, has the same sign as r²SCAN+rVV10.", "zero_point_term_to_add_eV": {"r²SCAN+rVV10": -0.08}}, {"quantity": "desorption energy of what leaves", "definition": "The energy of the products apart less that of the path's end. It includes the surface's relaxation afterwards, and no barrier to it was searched for.", "eV": {"r²SCAN+rVV10": 0.01, "HSE06-D3(BJ)": -0.01, "rev-vdW-DF2": -0.13, "RPBE": -0.26, "ωB97M-V on a cluster": null}, "agreement": "The slab's 3 methods with dispersion lie on both sides of zero, and span 0.14 eV.", "zero_point_term_to_add_eV": {"r²SCAN+rVV10": -0.05}}], "rate_constants": {"about": "log₁₀ of rates in s⁻¹ over one saddle at one site, by harmonic transition-state theory. Each takes its method's energies, and r²SCAN+rVV10's quantum vibrations of the atoms that the zero-point terms cover, with those under 50 cm⁻¹ raised to that. The spread is that of the methods with dispersion. It isn't the whole error, since tunnelling, other paths, anharmonic motion and the other atoms' entropy are left out. None is given where a barrier is too low for the theory, or from a molecule that the method binds by under 3kT. They haven't been checked against measurements, and aren't rates of growth or etching.", "tables": [{"of": "From the surface before the step over the saddle.", "rates": [{"celsius": 300, "log10_per_second": {"r²SCAN+rVV10": 0.1, "HSE06-D3(BJ)": -0.3, "rev-vdW-DF2": 3.6, "RPBE": 3.1}, "spread_in_decades": 3.9}, {"celsius": 400, "log10_per_second": {"r²SCAN+rVV10": 2.3, "HSE06-D3(BJ)": 1.9, "rev-vdW-DF2": 5.3, "RPBE": 4.8}, "spread_in_decades": 3.4}, {"celsius": 500, "log10_per_second": {"r²SCAN+rVV10": 3.9, "HSE06-D3(BJ)": 3.6, "rev-vdW-DF2": 6.5, "RPBE": 6.1}, "spread_in_decades": 2.9}]}]}, "notes": ["In rev-vdW-DF2 the atoms' moments differ much from r²SCAN+rVV10's in the path's end.", "ωB97M-V on a cluster gave no energy for the saddle and the path's end. A closed shell or a doublet on the cluster can't stand for the slab's spin."], "states": {"about": "All of these are r²SCAN+rVV10's, unless a key names another method. An atom's number is its place in the cell, and a bonded neighbour is any atom within about 1.3 times the sum of the covalent radii, which at a saddle can be a mere contact. Energies count from the surface before the step, with any arriving gas far away. An imaginary wavenumber is from DFT's curvature along a direction that the optimiser's model gave, so its size is a lower limit. Stiff vibrations are the harmonic ones above 1300 cm⁻¹, of the atoms around the reacting bonds alone. Bader's charges are left out where their basins were doubtful, and on a slab with covalent bonds between like atoms, where their signs can mislead. Löwdin's are on another scale, and are too positive by the electrons that their orbitals miss, as their mean shows. Atoms' moments are Hirshfeld's. A slab's gap and edges are those of the whole thin slab at its k-points, surface states and underside included, so they aren't the material's own. Those points omit Γ, so they can overstate even the slab's gap, and serve only to compare states. Where a molecule has no bound empty level, its LUMO is a state of its box. The dipole is the whole cell's, and is positive where its positive end is on top.", "in_order": [{"state": "the surface before the step", "is": "a minimum", "energy_eV": 0.0, "lengths_Å": {"H159–H160": 3.88, "Ge11–H159": 1.54, "Ge15–H160": 1.54}, "stiff_vibrations_per_cm": [2055, 2058, 2059, 2064], "bonded_neighbours_Å": {"Ge11": "H159 1.54, Ge23 2.42, Ge27 2.42, Ge12 2.48", "Ge15": "H160 1.54, Ge27 2.42, Ge31 2.42, Ge16 2.48", "H159": "Ge11 1.54", "H160": "Ge15 1.54"}, "loewdin_charges_e": {"Ge11": 0.1, "Ge15": 0.1, "H159": -0.02, "H160": -0.02, "mean of all atoms": 0.03}, "gap_eV": {"r²SCAN+rVV10": 1.77, "HSE06-D3(BJ)": 2.16}, "band_edges_from_the_vacuum_eV": {"r²SCAN+rVV10": {"highest_filled": -4.94, "lowest_empty": -3.17}, "HSE06-D3(BJ)": {"highest_filled": -5.12, "lowest_empty": -2.95}}, "dipole_e_Å": 0.25}, {"state": "the path's start", "is": "a minimum", "energy_eV": 0.0, "lengths_Å": {"H159–H160": 3.88, "Ge11–H159": 1.54, "Ge15–H160": 1.54}}, {"state": "the saddle", "is": "a saddle", "energy_eV": 1.66, "lengths_Å": {"H159–H160": 0.78, "Ge11–H159": 2.45, "Ge15–H160": 2.43}, "angles_deg": {"Ge11–H159–H160": 129, "Ge15–H160–H159": 128}, "imaginary_wavenumber_per_cm": 160, "stiff_vibrations_per_cm": [2052, 2056, 3679], "bonded_neighbours_Å": {"Ge11": "Ge27 2.41, Ge23 2.44, Ge12 2.51", "Ge15": "Ge27 2.41, Ge31 2.43, Ge16 2.51", "H159": "H160 0.78", "H160": "H159 0.78"}, "loewdin_charges_e": {"Ge11": 0.0, "Ge15": 0.01, "H159": 0.03, "H160": 0.02, "mean of all atoms": 0.03}, "moments_muB": {"cell": 0.0, "Ge15": 0.28, "Ge11": -0.27}, "gap_eV": {"r²SCAN+rVV10": 0.84, "HSE06-D3(BJ)": 1.18}, "dipole_e_Å": 0.18}, {"state": "the path's end", "is": "a minimum", "energy_eV": 1.64, "lengths_Å": {"H159–H160": 0.75, "Ge11–H159": 2.82, "Ge15–H160": 2.81}, "stiff_vibrations_per_cm": [2053, 2057, 4209], "bonded_neighbours_Å": {"Ge11": "Ge27 2.42, Ge23 2.43, Ge12 2.51", "Ge15": "Ge27 2.42, Ge31 2.43, Ge16 2.51", "H159": "H160 0.75", "H160": "H159 0.75"}, "loewdin_charges_e": {"Ge11": 0.01, "Ge15": 0.01, "H159": 0.03, "H160": 0.03, "mean of all atoms": 0.03}, "moments_muB": {"cell": 0.0, "Ge15": 0.43, "Ge11": -0.43}, "gap_eV": {"r²SCAN+rVV10": 0.85, "HSE06-D3(BJ)": 1.19}, "dipole_e_Å": 0.19}, {"state": "the surface after the step", "is": "a minimum", "stiff_vibrations_per_cm": [2028, 2062], "bonded_neighbours_Å": {"Ge11": "Ge27 2.47, Ge23 2.49, Ge12 2.57", "Ge15": "Ge27 2.39, Ge31 2.39, Ge16 2.49"}, "loewdin_charges_e": {"Ge11": -0.1, "Ge15": 0.19, "mean of all atoms": 0.03}, "gap_eV": {"r²SCAN+rVV10": 0.83, "HSE06-D3(BJ)": 1.19}, "band_edges_from_the_vacuum_eV": {"r²SCAN+rVV10": {"highest_filled": -4.95, "lowest_empty": -4.13}, "HSE06-D3(BJ)": {"highest_filled": -5.11, "lowest_empty": -3.92}}, "dipole_e_Å": 0.17}, {"state": "the leaving gas", "is": "a molecule of H₂", "lengths_Å": {"H159–H160": 0.74}, "stiff_vibrations_per_cm": [4431], "bonded_neighbours_Å": {"H159": "H160 0.74", "H160": "H159 0.74"}, "loewdin_charges_e": {"H159": 0.04, "H160": 0.04, "mean of all atoms": 0.04}, "homo_lumo_gap_eV": {"r²SCAN+rVV10": 10.91, "HSE06-D3(BJ)": 11.49}}]}, "structures": {"about": "Positions in Å of the reacting groups and the atoms that hold them, with the vacuum along +z. The slab is periodic in its plane, so two bonded atoms may be printed a cell apart. The minima and saddles are r²SCAN+rVV10's.", "the path's start": "Ge11 8.46 7.76 15.55; Ge12 10.94 7.76 15.55; Ge15 8.46 11.64 15.55; Ge16 10.94 11.64 15.55; Ge23 7.86 5.82 14.25; Ge27 7.85 9.70 14.25; Ge31 7.86 13.58 14.25; H159 7.88 7.76 16.97; H160 7.88 11.64 16.97", "the saddle": "Ge11 8.43 7.79 15.60; Ge12 10.94 7.76 15.55; Ge15 8.44 11.61 15.56; Ge16 10.95 11.64 15.55; Ge23 7.84 5.83 14.27; Ge27 7.86 9.69 14.22; Ge31 7.84 13.58 14.26; H159 8.01 9.34 17.44; H160 8.01 10.12 17.43", "the path's end": "Ge11 8.44 7.75 15.59; Ge12 10.95 7.75 15.56; Ge15 8.44 11.65 15.58; Ge16 10.95 11.65 15.56; Ge23 7.85 5.82 14.25; Ge27 7.84 9.70 14.28; Ge31 7.85 13.58 14.24; H159 8.11 9.33 17.90; H160 8.11 10.08 17.89"}, "run_times": ["relaxations with the learned potential PET-MAD and D3(BJ) (160 atoms): 31 s on 8 vCPUs (AMD EPYC).", "search for the step's paths with the learned potential PET-MAD and D3(BJ) (160 atoms): 480 s on 16 vCPUs (AMD EPYC).", "r²SCAN+rVV10 relaxation in our DFT code, with the learned potential PET-MAD choosing the steps, 6 runs (158 to 160 atoms): 80 to 365 s each on 16 vCPUs (AMD EPYC, Intel Xeon).", "r²SCAN+rVV10 single point in our DFT code, with a search for lower electronic states, 9 runs (158 to 160 atoms): 182 to 1,705 s each on 16 vCPUs (AMD EPYC, Intel Xeon).", "r²SCAN+rVV10 search for saddles and their ends in our DFT code, with the learned potential PET-MAD choosing the steps (160 atoms): 6,747 s on 16 vCPUs (Intel Xeon).", "r²SCAN+rVV10 relaxation of a molecule in our DFT code, with the learned potential PET-MAD choosing the steps (2 atoms): 16 s on 8 vCPUs (Intel Xeon).", "r²SCAN+rVV10 single point of a molecule in our DFT code, with a search for lower electronic states (2 atoms): 26 s on 8 vCPUs (AMD EPYC).", "rev-vdW-DF2 single point of a molecule in our DFT code, with a search for lower electronic states (2 atoms): 11 s on 8 vCPUs (AMD EPYC 9755).", "RPBE single point of a molecule in our DFT code, with a search for lower electronic states (2 atoms): 6 s on 8 vCPUs (AMD EPYC 9755).", "HSE06-D3(BJ) single point of a molecule in our DFT code, with a search for lower electronic states (2 atoms): 12 s on 8 vCPUs (AMD EPYC 9755).", "rev-vdW-DF2 single point in our DFT code, with a search for lower electronic states (160 atoms): 188 s on 16 vCPUs (AMD EPYC).", "RPBE single point in our DFT code, with a search for lower electronic states (160 atoms): 247 s on 16 vCPUs (Intel Xeon).", "a run of our DFT code that needed more memory (160 atoms): 965 s on 16 vCPUs (Intel Xeon).", "HSE06-D3(BJ) single point in our DFT code, with a search for lower electronic states (160 atoms): 964 s on 32 vCPUs (Intel Xeon).", "rev-vdW-DF2 single points on 3 structures in our DFT code, with a search for lower electronic states (160 atoms): 808 s on 16 vCPUs (AMD EPYC).", "RPBE single points on 3 structures in our DFT code, with a search for lower electronic states (160 atoms): 954 s on 16 vCPUs (AMD EPYC).", "HSE06-D3(BJ) single points on 3 structures in our DFT code, with a search for lower electronic states (160 atoms): 3,585 s on 32 vCPUs (Intel Xeon).", "r²SCAN+rVV10 force constants by finite differences in our DFT code, 4 runs (158 to 160 atoms): 2,242 to 14,742 s each on 16 vCPUs (AMD EPYC, AMD EPYC 9755, Intel Xeon).", "r²SCAN+rVV10 force constants by finite differences in our DFT code (2 atoms): 29 s on 8 vCPUs (AMD EPYC 9755).", "single points of a molecule or a capped cluster in HSE06-D3(BJ), ωB97M-V, r²SCAN+rVV10, in a triple-zeta basis, in our DFT code, 3 runs (2 to 25 atoms): 24 to 168 s each on 8 vCPUs (Intel Xeon)."]}